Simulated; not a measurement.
{"formula": "BaCu(TeO3)2", "space_group": "C2/c", "property": "band gap", "method": {"name": "HSE06, without phonons or spin–orbit coupling, but for the values that name the coupling", "program": "dft", "known_error": "In our tests on nine magnetic oxides of copper, HSE06's gap was always wider than the measured one, by 1.4 eV on average."}, "notes": ["Whether the gap is direct is judged in the zone of the magnetic cell, which is twice as large as the crystal's primitive cell and folds its bands.", "Excitations within a partly filled d shell can absorb light far below this gap.", "That is with the moments along c, and is only an estimate, since a magnet's band edges may be other states in the two methods.", "The remaining notes are on the crystal's structure and ground state.", "r²SCAN binds monovalent Cu in oxides too weakly against divalent Cu and the metal, by about 0.1 eV for each Cu atom in our test against measurement. So it makes Cu₂O unstable against CuO and Cu, though the real one is stable.", "r²SCAN can choose the wrong magnetic order, or give one to a crystal that really has none."], "values": {"band_gap_eV": 3.91, "gap_type": "direct", "least_direct_gap_eV": 3.91, "band_gap_with_spin_orbit_eV": 3.9, "sizes_of_the_largest_moments_within_atomic_spheres_μB": {"Cu": 0.72}}, "structure": {"cell": {"a": 8.372, "b": 5.297, "c": 16.097, "beta": 90.08}, "sites": [["Ba", "4e", 0, 0.0359, 0.25], ["Cu", "4a", 0, 0, 0], ["Te", "8f", 0.1519, 0.4985, 0.4153], ["O", "8f", 0.0503, 0.187, 0.9016], ["O", "8f", 0.0342, 0.2964, 0.0709], ["O", "8f", 0.1882, 0.4373, 0.3042]], "relaxed_in": "r²SCAN", "starting_structure": "a calculated one from the Open Quantum Materials Database"}, "ground_state": {"method": "r²SCAN", "program": "dft", "energy_above_hull_meV_per_atom": 21, "band_gap_eV": 1.79, "band_gap_with_spin_orbit_eV": 1.79, "magnetic_order": "antiferromagnetic"}, "notes_on_the_results": {"notes": ["The gap with spin–orbit coupling is HSE06's, less the 0.01 eV that the coupling takes from the gap in r²SCAN on this structure."]}, "run_times": {"this_property": ["HSE06 single point with band energies (40 atoms, 8 k-points, bands at 5 k-points, spin-polarised): 2.2 min on 32 vCPUs (AMD EPYC)."]}}